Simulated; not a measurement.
{"material": "3 layers of WSe₂, stacked as AbA CaC AbA, in a vertical field", "series": ["3 layers of WSe₂, stacked as AbA CaC AbA: the vertical field changes"], "method": "Plane-wave PAW DFT in VASP, for free-standing layers, in r²SCAN+rVV10, rev-vdW-DF2 and LDA at 380 eV and 12×12 k-points. Each method's structures were relaxed with no field or carriers, and their atoms are held, so only the electrons respond. A uniform field is applied across the layers, with a dipole correction. The stated field is the one in the vacuum, which is D/ε₀, and is positive upward. HSE06 gives single points on the r²SCAN+rVV10 structures, at 350 eV and 9×9 k-points. Levels are generalised Kohn–Sham ones, on the mesh and the lines of symmetry, or for HSE06 on its mesh and at the main method's edges and valleys. There is no spin or spin–orbit coupling. Each layer's type of structure is assumed, and it may never have been made in that form. The FFT grids are set by hand, so that compared runs share them, and VASP warns wherever one is under its accurate size.", "definitions": "A stacking's letters are its planes' sites from the bottom, with capitals for the anions and a space between layers. The potential's step is the electrostatic potential in the vacuum above less that below, and so is positive where the dipole points up. Here the applied field's own drop is taken out, so the step has the layers' own dipole and the induced one. The screened thickness is the step's slope against the field, which for a uniform slab is its thickness times 1 − 1/ε. A gap is null where it wasn't calculated, or where the vacuum's own levels come near the conduction edge. Each list runs over the stated points.", "known_errors": ["The response to a field wasn't checked against measurements. With no field, r²SCAN+rVV10's steps are 10% off measured ones in bilayers and 20% in thicker stacks, for BN and dichalcogenides. It puts MoS₂'s above those of WS₂, MoSe₂ and WSe₂, where the one study of all four puts it lowest.", "With the atoms held, the lattice's own response is missing.", "Band edges and gaps weren't checked against measurements. These methods' gaps, HSE06's included, are usually under a free layer's quasiparticle gap."], "fields_V_per_nm": [-2, -1, -0.4, 0, 0.4, 1, 2], "stack": {"potential's_step_mV": {"r²SCAN+rVV10": [-3327.3, -1663.3, -665.3, 0.0, 665.3, 1663.3, 3326.6], "rev-vdW-DF2": [-3401.9, -1700.7, -680.4, 0.0, 680.5, 1700.7, 3402.0], "LDA": [-3372.5, -1686.3, -674.5, 0.0, 674.5, 1686.3, 3372.7], "HSE06": [-3300.7, null, null, 0.0, null, null, 3300.7]}, "screened_thickness_A": {"r²SCAN+rVV10": 16.63, "rev-vdW-DF2": 17.01, "LDA": 16.86, "HSE06": 16.5}, "gap_eV": {"r²SCAN+rVV10": [1.225, 1.343, 1.369, 1.374, 1.369, 1.343, 1.225], "rev-vdW-DF2": [1.093, 1.154, 1.173, 1.176, 1.173, 1.154, 1.093], "LDA": [1.048, 1.092, 1.105, 1.107, 1.105, 1.092, 1.048], "HSE06": [1.575, null, null, 1.774, null, null, 1.575]}}, "r²SCAN+rVV10_structure_of_the_stack": {"cell_A": [[2.8606, -1.6516, 0.0], [2.8606, 1.6516, 0.0], [0.0, 0.0, 31.0]], "fractional_positions": {"Se": "0.0000 0.0000 0.2328; 0.0000 0.0000 0.3404; 0.6667 0.6667 0.4462; 0.6667 0.6667 0.5538; 0.0000 0.0000 0.6596; 0.0000 0.0000 0.7672", "W": "0.3333 0.3333 0.2866; 0.0000 0.0000 0.5000; 0.3333 0.3333 0.7134"}}, "run_times": ["r²SCAN+rVV10 relaxation in VASP, 2 runs (3 atoms): 64 to 112 s each on 8 vCPUs (AMD EPYC).", "r²SCAN+rVV10 relaxation in VASP (9 atoms): 308 s on 16 vCPUs (AMD EPYC).", "r²SCAN+rVV10 single point and bands in a field in VASP, 6 runs (9 atoms): 183 to 608 s each on 16 vCPUs (AMD EPYC).", "r²SCAN+rVV10 single point and bands in VASP (9 atoms): 218 s on 16 vCPUs (AMD EPYC).", "rev-vdW-DF2 relaxation in VASP, 2 runs (3 to 9 atoms): 74 to 229 s each on 8 vCPUs (AMD EPYC).", "rev-vdW-DF2 single point and bands in a field in VASP, 6 runs (9 atoms): 70 to 298 s each on 16 vCPUs (AMD EPYC, Intel Xeon).", "rev-vdW-DF2 single point and bands in VASP (9 atoms): 75 s on 16 vCPUs (AMD EPYC).", "LDA relaxation in VASP, 2 runs (3 to 9 atoms): 29 to 182 s each on 8 vCPUs (AMD EPYC, Intel Xeon).", "LDA single point and bands in a field in VASP, 6 runs (9 atoms): 75 to 275 s each on 16 vCPUs (AMD EPYC).", "LDA single point and bands in VASP (9 atoms): 104 s on 16 vCPUs (AMD EPYC).", "HSE06-D3(BJ) single point in VASP, 3 runs (9 atoms): 1,679 to 5,086 s each on 32 vCPUs (AMD EPYC, Intel Xeon)."]}